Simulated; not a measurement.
{"formula": "Mn3OF5", "space_group": "Cmmm", "property": "relaxed structure and formation energy", "method": {"name": "r²SCAN+U (U = 1.7 eV on Mn)", "program": "dft", "known_error": "On oxides and halides with a U in our tests, it missed measured formation enthalpies by 0.03 eV per atom and volumes by 1% on average. Its competing phases and elements may have used any of our builds. Put on one zero, their energies agreed within 0.13 meV per atom in nine of ten, but about one magnetic run in fifty ended in another state."}, "notes": ["A learned potential took the relaxation's first steps, and DFT finished it. No distortion of lower symmetry was looked for, except any that an order of spins or orbitals brings, so the crystal may be unstable against one.", "The hull is built from a list of measured and predicted phases of these elements, in the same method. Most of those were relaxed by a learned potential and then loosely by DFT, which in a few left the potential's cell as it was.", "The energies of the metals with a U, and of O₂, F₂ and Cl₂, each have a shift that is fitted to measured formation enthalpies.", "In our tests on fluorides of Cr and Co, the method favoured the metal's higher valence by about 0.2 eV per metal atom, which bears on the energy above the hull.", "The states at the Fermi level are averaged over about 0.1 eV.", "A label such as Mn1 counts that element's sites, in the structure's order.", "The formation energy is relative to Mn's fitted energy, O₂'s fitted energy and F₂'s fitted energy.", "The relaxed crystal is itself among the listed phases, one from the Materials Project.", "r²SCAN+U can choose the wrong magnetic order, or give one to a crystal that really has none."], "caution": "Some of these results are doubtful; see the notes after them.", "values": {"formation_energy_eV_per_atom": -2.74, "energy_above_hull_meV_per_atom": 27, "band_gap_eV": 0.0, "states_at_fermi_level_per_eV_per_atom": 0.06, "unenhanced_sommerfeld_coefficient_mJ_per_K2_per_mol_of_atoms": 0.13, "density_g_per_cm3": 4.11, "volume_Å3_per_atom": 12.38, "magnetic_order": "antiferromagnetic", "kind_of_order_is_decided_in_this_method": false, "net_moment_μB_per_formula_unit": 0.0, "dimensions_of_bonding": 3, "is_polar": false, "nearest_neighbours_Å": {"Mn–O": 1.87, "Mn–F": 2.08}, "neighbours": {"Mn1": "2 O at 1.87 Å (180° apart) and 4 F at 2.08 Å [MnO₂F₄ octahedron, angles 79 to 101°]", "Mn2 and Mn3": "6 F at 2.09 to 2.15 Å [MnF₆ octahedron, angles 80 to 100°]", "Mn4": "2 O at 1.98 Å and 4 F (2 at 2.12 and 2 at 2.14 Å) [MnO₂F₄ octahedron, angles 77 to 108°]", "O": "3 Mn (1 at 1.87 and 2 at 1.98 Å)", "F1, F2, F3 and F4": "3 Mn at 2.08 to 2.15 Å"}, "shortest_distances_of_other_pairs_Å": {"Mn–Mn": 3.2}, "lowest_mixture_of_other_formulas": [{"formula": "MnF2", "space_group": "P4_2/mnm", "share_of_atoms": 0.833, "formation_energy_eV_per_atom": -2.953, "structure_is_from": "the Materials Project"}, {"formula": "MnO2", "space_group": "P4_2/mnm", "share_of_atoms": 0.167, "formation_energy_eV_per_atom": -1.836, "structure_is_from": "the Materials Project"}], "energy_above_that_mixture_meV_per_atom": 27}, "structure": {"cell": {"a": 6.956, "b": 20.039, "c": 3.196}, "sites": [["Mn", "2a", 0, 0, 0], ["Mn", "2c", 0.5, 0, 0.5], ["Mn", "4i", 0, 0.3263, 0], ["Mn", "4j", 0, 0.1513, 0.5], ["O", "4i", 0, 0.0933, 0], ["F", "4h", 0.1909, 0, 0.5], ["F", "4i", 0, 0.2205, 0], ["F", "4i", 0, 0.4326, 0], ["F", "8q", 0.1971, 0.3299, 0.5]], "relaxed_in": "r²SCAN+U (U = 1.7 eV on Mn)", "before_relaxation": {"source": "a calculated one from the Alexandria database", "space_group": "Cmmm", "cell": {"a": 7.065, "b": 20.355, "c": 3.245}, "sites": [["Mn", "2a", 0, 0, 0], ["Mn", "2c", 0.5, 0, 0.5], ["Mn", "4i", 0, 0.3267, 0], ["Mn", "4j", 0, 0.1517, 0.5], ["O", "4i", 0, 0.0938, 0], ["F", "4h", 0.1909, 0, 0.5], ["F", "4i", 0, 0.221, 0], ["F", "4i", 0, 0.4331, 0], ["F", "8q", 0.1961, 0.3303, 0.5]]}}, "notes_on_the_results": {"notes": ["Through their 2 O and 4 F, Mn1 and Mn4 each share edges with 2 Mn, and corners with 8 Mn (Mn–O/F–Mn 126 to 131°). Through their 6 F, Mn2 and Mn3 each share edges with 2 Mn, and corners with 8 Mn (Mn–F–Mn 130 to 131°).", "Another structure of this formula, one from the Materials Project in space group C2/m, lies 5 meV per atom below the crystal. That structure has a formation energy of −2.746 eV per atom and 12.5 Å³ per atom, and is listed with 18 atoms in its primitive cell. On its own mesh of k-points, that structure's gap is 1.2 eV in r²SCAN+U (a full calculation may find another magnetic order, and a gap that differs by about 1 eV).", "The magnetic order is undecided, since the lowest states are too close to rank with confidence.", "Occupations of the d shells' natural orbitals, out of 1 for each spin, with U = 1.7 eV on Mn: Mn1, majority 1.00, 0.99 × 2, 0.98, 0.54 and minority 0.21, 0.09 × 2, 0.07, 0.03; Mn2, majority 1.00 × 3, 0.99 × 2 and minority 0.08, 0.07, 0.02 × 3; Mn3, majority 1.00 × 3, 0.99 × 2 and minority 0.07 × 2, 0.02 × 3; Mn4, majority 1.00 × 2, 0.99, 0.98, 0.75 and minority 0.13, 0.09, 0.05, 0.04 × 2.", "The electrons with a U may settle in several states, and this is the lowest that a search found in this cell.", "Its electrons could fill whole bands, but these overlap the next by at least 1.06 eV.", "The crystal comes out as a metal with its U, which suits insulators: a U favours moments, and an order of charges or orbitals that would open a gap can be missed."]}, "run_times": {"relaxation_and_ground_state": ["The learned potential PET-OMat, first guess at the structure, which DFT may not use (18 atoms): 9 s on 4 vCPUs (Intel Xeon).", "r²SCAN+U single point, 26 runs (spin-polarised): from 15 s (18 atoms, 48 k-points) to 43 s (18 atoms, 84 k-points, light settings) on 4 vCPUs (Intel Xeon), summing to 13 min.", "r²SCAN+U single point, 27 runs (spin-polarised): from 6 s (36 atoms, 42 k-points, light settings) to 31 s (36 atoms, 220 k-points) on 16 vCPUs (AMD EPYC), summing to 6.3 min.", "r²SCAN+U search for the lowest filling of the orbitals, 2 runs (15 k-points, spin-polarised, light settings): 45 s (36 atoms) and 51 s (18 atoms) on 4 vCPUs (Intel Xeon).", "r²SCAN+U relaxation, 3 runs (spin-polarised): from 15 s (18 atoms, 168 k-points, 5 steps) to 1.9 min (36 atoms, 220 k-points, 5 steps) on 16 vCPUs, summing to 2.5 min.", "r²SCAN+U single point with band energies (36 atoms, 220 k-points, bands at 138 k-points, spin-polarised): 2.3 min on 16 vCPUs (Intel Xeon).", "Together these used 3.9 vCPU-hours."]}}